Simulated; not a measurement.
{"formula": "La4Ni3Ga", "space_group": "Pmm2", "property": "optical response and colour of a metal", "method": {"name": "r²SCAN", "program": "dft", "known_error": "In our tests on 21 metals, its reflectance near 633 nm missed the measured one by 4 percentage points in the median, but by 19 to 28 in copper, TiN and AuAl₂, and in an earlier test by 38 in VN."}, "notes": ["The spectrum is that of independent particles, without local fields or spin–orbit coupling. The free electrons' damping isn't calculated, but taken as 0.1 eV. The transitions between bands are smeared by 0.1 eV, and their lifetimes, which would smooth peaks and dips, are left out.", "A reflectance is a flat surface's at normal incidence, and the colour is that of its mirror reflection in daylight. They and ε are means over polarisations. The film is free-standing and has that mean ε, and the sunlight is AM1.5G. The sphere is far smaller than the wavelength, and a value for a range is a mean over photon energy.", "r²SCAN misplaces the f levels of La, so the transitions from or to them are unreliable.", "The lowest plasmon is taken as the first energy at which ε₁ rises through zero with an ε₂ under 2, or under 5 if that zero is sharp. The strongest peak of energy loss can lie far higher. Over 8 eV ε₁ often grazes zero, so the plasmon can be many eV wide, and another zero could have counted. Its energy hasn't been tested against measurement."], "values": {"unscreened_plasma_energy_of_free_electrons_eV": 2.82, "least_unscreened_plasma_energy_over_polarisations_eV": 2.06, "polarisation_of_plasmon_and_onset": "along b", "lowest_plasmon_eV": 11.76, "interband_onset_eV": null, "reflectance_percent": {"450 nm": 58, "550 nm": 56, "633 nm": 56, "650 nm": 57}, "permittivity_at_633_nm": {"ε1": -2.4, "ε2": 20}, "interband_ε2": {"0.5 eV": 80, "0.75 eV": 54, "1 eV": 38, "1.25 eV": 29, "1.5 eV": 26, "2 eV": 19, "3 eV": 11, "5 eV": 5.5}, "plasmonic_quality_−ε1/ε2_at_633_nm": 0.12, "colour_CIELAB": {"L*": 79, "a*": 0, "b*": -2, "C*": 2}, "sunlight_absorbed_by_an_opaque_piece_percent": 40, "daylight_through_a_10_nm_film_percent": 23, "width_of_hyperbolic_range_eV": 0.0, "absorption_of_a_small_sphere_in_water_um2_per_um3": {"400 to 700 nm": 16, "700 to 1350 nm": 5.1}, "mean_interband_ε2_from_800_to_2500_nm": 42}, "structure": {"cell": {"a": 3.891, "b": 4.477, "c": 11.124}, "sites": [["La", "1a", 0, 0, 0], ["La", "1b", 0, 0.5, 0.2907], ["La", "1c", 0.5, 0, 0.512], ["La", "1d", 0.5, 0.5, 0.763], ["Ni", "1a", 0, 0, 0.7026], ["Ni", "1b", 0, 0.5, 0.569], ["Ni", "1c", 0.5, 0, 0.1975], ["Ga", "1d", 0.5, 0.5, 0.0778]], "relaxed_in": "r²SCAN", "starting_structure": "a calculated one from the Alexandria database"}, "ground_state": {"method": "r²SCAN", "program": "dft", "energy_above_hull_meV_per_atom": 34, "magnetic_order": "none"}, "notes_on_the_results": {"notes": ["The free electrons' plasma energy is 2.82 eV (2.9 along a, 3.3 along b and 2.1 along c). The plasmon is given for light polarised along b, where the crystal conducts best. With the transitions between bands, the lowest plasmon lies at 11.76 eV, where that polarisation's ε₁ rises through zero and ε₂, with the free electrons' part, is 0.63.", "For light polarised along b, the ε₂ of the transitions between bands is already over 1 at 0.3 eV, the lowest energy that is looked at, so no onset is given. A clear window, in which it stays under 1 just above the plasmon, is looked for only where the plasmon lies under 5 eV.", "At 633 nm, depending on the polarisation, it reflects 58% along a, 53% along b and 57% along c, a contrast of 5 points.", "The absorption of a small sphere of it in water has no strong, clear peak between 0.5 and 5 eV, but rises to 98 μm² per μm³ by 5 eV. The sphere's plasmon needs ε₁ near −3.5 and a small ε₂.", "From 0.3 eV, the lowest energy that is looked at, to 0.88 eV, ε₁ is negative for one polarisation and positive for another, and that is the widest of several such stretches. But to count as hyperbolic it has to be larger in size than ε₂ in both, and no such range is 0.05 eV wide. Within that stretch it comes nearest at 0.32 eV, where ε is −15 + 126i along a, −61 + 132i along b and 40 + 90i along c.", "The remaining notes are on the crystal's structure and ground state.", "Started from a learned potential's guess instead, DFT relaxes the crystal into another form, with space group Pmm2 and 23.83 Å³ per atom, which is 12 meV per atom lower, and which the energy above the hull doesn't count."]}, "run_times": {"this_property": ["r²SCAN single point with independent-particle optics (8 atoms, 324 k-points, 162-point k-mesh for the optics, 176 bands, k·p interpolation between the k-points): 2.6 min on 4 vCPUs (AMD EPYC)."]}}